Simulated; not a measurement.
{"formula": "Ti2SnO6", "space_group": "P-31m", "property": "point defect", "of": {"defect": "Al on Sn's site"}, "method": {"name": "r²SCAN supercell at one k-point, searched from several starting structures in PBEsol, relaxed in VASP, given its energies by single points in our DFT code, corrected for its size, and set against HSE06's band edges", "program": "VASP 6.6.1 for the supercells' structures, with our DFT code for their energies, our DFT code for the band edges and the permittivity, and pydefect 0.10.1 for the correction", "known_error": "Twenty-four acceptors' levels were 0.26 eV from measured ones on average, and mostly too deep; formation energies were 0.5 eV off for Schottky and Frenkel pairs, nearly all in halides, and a like calculation of neutral oxygen vacancies was 0.8 eV off. All those tests but the oxygen vacancies' had VASP's energies for the supercells, and not our DFT code's. The cells weren't relaxed again in our DFT code, which would usually change the energies only slightly."}, "notes": ["Charges from +3 to −1 were calculated, in a supercell of 72 atoms whose images lie 10.0 Å apart. There, at one mean-value k-point, away from Γ, VASP relaxed 15 defect structures with PBEsol, and then, with r²SCAN, the best at each charge that the defect held. A relaxation stops, often at its first step in the second functional, once it is predicted to gain under 4 meV more in the first or 8 meV in the second, and that gain is counted. One that runs out of steps may have up to 50 meV left. The size correction (after Kumagai and Oba) uses a static permittivity of 18 to 58 by axis.", "Its structure at a charge of +1 isn't described here, and may differ by bonds that are broken or made. Only the nearest neighbours are listed, so longer bonds may be left out. In such a compound of Ti, HSE06's gap may be too wide as well as too narrow, and the levels' depths err with it. The edges' error also passes into the formation energies of charged states, and of those with a shallow or localised carrier.", "The remaining notes are on the crystal's structure and ground state.", "The gap in r²SCAN is typically 20 to 30% too narrow, by our tests."], "caution": "Some of these results are doubtful; see the notes after them.", "values": {"host_band_gap_eV": 3.47, "stable_charges": null, "transition_levels": [{"charges": "+2/+1", "above_valence_band_eV": null, "below_conduction_band_eV": null}, {"charges": "+1/-1", "above_valence_band_eV": null, "below_conduction_band_eV": null}], "formation_energy_with_fermi_level_at_valence_band_top_eV": {"+2": null, "+1": null, "-1": 3.33}, "formation_energy_with_fermi_level_in_mid_gap_eV": 1.6, "growth_for_these_energies": {"favours_the_defect": "most", "chemical_potentials_from_elements_at_0_K_eV": {"Al": -6.62, "Sn": -3.41}, "in_equilibrium_with": ["the phases into which the crystal would decompose, in its place", "O₂ gas at 1000 K and 1 bar", "solid SnO₂ from the Materials Project", "solid Al₂O₃ from the Materials Project"]}, "unpaired_electrons": {"+2": null, "+1": 0, "-1": 0}}, "structure": {"cell": {"a": 5.012, "c": 4.449}, "sites": [["Ti", "2c", "1/3", "2/3", 0], ["Sn", "1b", 0, 0, 0.5], ["O", "6k", 0.3435, 0, 0.2356]], "relaxed_in": "r²SCAN", "starting_structure": "a calculated one from the Alexandria database"}, "ground_state": {"method": "r²SCAN", "program": "our DFT code", "energy_above_hull_meV_per_atom": 45, "magnetic_order": "none"}, "notes_on_the_results": {"notes": ["Aligned by the mean electrostatic potential, HSE06's valence-band top lies 0.69 eV below r²SCAN's, and its conduction-band bottom 0.39 eV above r²SCAN's, whose gap is 2.39 eV with the supercell's settings. These values leave out spin–orbit coupling, which hardly changes the ground state's gap. Unless it is said below, a deep level stays put while those edges move, so its depth changes by that edge's shift.", "The formation energies and levels are from single points in our DFT code with r²SCAN, at the same k-point, on the structures that VASP relaxed: the perfect cell's and the defect's at charges of +3, +2, +1 and −1, and also as the trapped hole distorts it. The elements' energies are our DFT code's too, as the chemical potentials are. The structures, the spins, the orbitals that decide which states count and the relaxation that follows a capture are VASP's. So are r²SCAN's own gap and band edges above.", "At a charge of −1, it has 6 O at 2.00 Å, where Sn had 6 O at 2.09 Å. At a charge of +2, with one unpaired electron and 89% of the atoms' spin on two O, it has 6 O at 1.79 to 2.05 Å, where Sn had 6 O at 2.09 Å, and lies 0.4 Å off the site, and 2 O atoms have moved 0.8 Å towards the defect's site, and two O have formed a bond of 1.38 Å.", "These energies put the crystal 45 meV per atom above its competing phases of other formulas, so it is taken as level with them, which narrows the chemical potentials' range or fixes them.", "The following capture's numbers are only for information, and aren't settled, since one of its two states is never stable. At a charge of 0 the defect can capture an electron from the conduction-band bottom, which frees 2.73 eV. The atoms then move, by 2.2 amu^½ Å in mass-weighted distance, and give 1.19 eV to phonons, so the emission peaks at 1.54 eV. Of that relaxation, 0.31 eV is the correction for the cell's size, mostly for the ions' polarisation beyond it. The motion and its forces are only those within the cell. By the forces that set off that motion, the phonons' mean energy is 55 meV, and so the Huang–Rhys factor is 22. That makes the band 0.60 eV wide at half its height in the cold, and 0.68 eV at 300 K. The two states' parabolas cross 0.50 eV up, which is the classical barrier to capture without light. Any error in HSE06's gap passes into these energies. This capture is at the level (0/−1), 0.75 eV above the valence-band top and 2.73 eV below the conduction-band bottom. That isn't among the levels above, since the state at a charge of 0 misses being stable by 0.20 eV where it comes nearest. In that state the hole traps itself. 72% of its orbital is on one O, with 6% on another O nearby. The first O's 2 bonds to Ti, of 1.95 Å, lengthen by 0.21 Å, and its bond to Al, of 2.00 Å, hardly changes.", "The closed shell at a charge of +1 came out unstable beside a stable open one, from whose structure it wasn't started. So a lower form or spin of it may have been missed, and its energy and levels aren't settled.", "These numbers aren't settled, and are only for information. With the Fermi level at the valence-band top, the formation energy came out at 1.99 eV at a charge of +1.", "With the Fermi level at the valence-band top, the formation energy is 2.59 eV at a charge of 0. By these runs that charge is never stable.", "O₂ is taken as no richer than at 1000 K and 1 bar, and all else is at 0 K. With the Fermi level less than 0.14 eV below the conduction-band bottom its energy is below zero, so it would form until it had pushed the Fermi level back.", "With two or more holes, this defect may have a lower structure than the search found, since two O atoms can then bond, and not every pair was tried. So the values that this is likeliest to change aren't given, and the others are for the structures that were found."]}, "run_times": {"this_property": ["Our DFT code, r²SCAN single point, 7 runs: from 5 s (9 atoms, 5×5×5 k-mesh) to 83 s (72 atoms, 1 k-point, spin-polarised, charged cell) on 4 vCPUs (Intel Xeon), summing to 5.5 min.", "Our DFT code, HSE06 single point with band energies (9 atoms, 5×5×5 k-mesh, bands at 5 k-points): 22 s on 16 vCPUs (AMD EPYC).", "Our DFT code, r²SCAN single point with band energies, 2 runs (9 atoms, 252 k-points): 5 s (bands at 4 k-points) and 16 s (bands at 18 k-points) on 4 vCPUs (Intel Xeon).", "Our DFT code, r²SCAN DFPT Γ-point phonons, permittivity and Born charges with their ground state (9 atoms, 150 k-points, further k-points of its own for the field's response): 42 s on 4 vCPUs (Intel Xeon 6975P-C).", "pydefect, finite-size charge corrections, 21 runs: 2 to 4 s each on 4 vCPUs, summing to 53 s.", "Its runs, timed or not, include those on the perfect crystal, and any on an element, but not those behind its hull of competing phases."]}}